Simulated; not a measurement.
{"formula": "La3Zn2Ge2", "space_group": "Immm", "property": "plasma frequency and Fermi velocity", "method": {"name": "r²SCAN", "program": "The DFT code and BoltzTraP2 26.3.1", "known_error": "In our tests on 28 metals, its plasma frequencies missed the measured ones by 13% in the median and were mostly too high, most of all in the magnets Fe and FeSn, at 1.7 and 2.6 times the measured."}, "notes": ["BoltzTraP2 interpolated the bands from 726 irreducible k-points. The sums over the Fermi surface are at 300 K, without spin–orbit coupling. The plasma frequency is Drude's, unscreened. All electrons are taken to have one mean free path λ, which isn't calculated. Correlations that make electrons heavier are left out.", "These are the figures of the magnetic order that is given, and can change much with that order."], "caution": "The crystal's structure or ground state is in some doubt; see the notes after the results.", "values": {"plasma_frequency_eV": 1.92, "rms_fermi_velocity_1e5_m_per_s": 2.99, "resistivity_times_mean_free_path_1e-16_ohm_m2": 45.1, "lowest_plasma_frequency_eV": 0.81, "highest_plasma_frequency_eV": 2.91, "resistivity_times_mean_free_path_along_best_axis_1e-16_ohm_m2": 20.5, "resistivity_times_mean_free_path_along_worst_axis_1e-16_ohm_m2": 203}, "structure": {"cell": {"a": 4.229, "b": 4.463, "c": 18.922}, "sites": [["La", "2a", 0, 0, 0], ["La", "4j", 0.5, 0, 0.1861], ["Zn", "4i", 0, 0, 0.4357], ["Ge", "4j", 0.5, 0, 0.3601]], "relaxed_in": "r²SCAN", "starting_structure": "a calculated one from the Alexandria database"}, "ground_state": {"method": "r²SCAN", "program": "dft", "energy_above_hull_meV_per_atom": 8, "magnetic_order": "antiferromagnetic"}, "notes_on_the_results": {"notes": ["The plasma frequency is 2.91 eV along a, 1.39 along b and 0.81 along c, with a root mean square of 1.92. On their own k-mesh, these sums have 0.40 states per eV and atom at the Fermi level.", "The resistivity times λ is 20.5 × 10⁻¹⁶ Ω m² along a, 77.8 along b and 203 along c, with a harmonic mean of 45.1.", "The remaining notes are on the crystal's structure and ground state.", "Only some starts reach its moments, and DFT often gives such a metal moments that the real one lacks, so this one's may not be real."]}, "run_times": {"this_property": ["r²SCAN single point with band energies, 7 runs (14 atoms, 256 k-points, spin-polarised): from 39 s (bands at 55 k-points) to 2.2 min (bands at 726 k-points) on 16 vCPUs (AMD EPYC), summing to 11 min.", "BoltzTraP2, band interpolation and Boltzmann transport, 4 runs (14 atoms): from 4 s (12 bands, 55 irreducible k-points) to 9 s (14 bands, 726 irreducible k-points) on 4 vCPUs (AMD EPYC), summing to 22 s.", "Together these used 3.0 vCPU-hours."]}}